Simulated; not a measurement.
{"formula": "BaNi3V2O8(OH)2", "space_group": "R-3m", "property": "electronic permittivity and Born charges", "method": {"name": "HSE06 perturbation theory, with the ions held, on the structure from r²SCAN+U (U = 2.4 eV on Ni and 1 eV on V), in its magnetic order and averaged over that order's domains", "program": "dft", "known_error": "In our tests of HSE06 on 15 magnetic insulators, beside four in which it gave no value or didn't finish, the electronic permittivity was typically 6% from the measured one, and no crystal's mean error was much over 10%, except in two compounds of Eu, whose values were 20 and 51% too high, but no tested crystal was molecular or hydrogen-bonded."}, "notes": ["The indices and the reflectance, at normal incidence, hold well below the gap and above the vibrations, and the polarisability is by Clausius and Mossotti's relation. A single permittivity is a mean over directions, and the single index and the reflectance follow from the mean electronic permittivity. The principal indices are listed lowest first, and the birefringence is their spread.", "Tensors have x along a and y in the plane of a and b, and a Born tensor is that of the atom at its site's listed position, with a row for each direction of the field. An element's sites are numbered in the structure's order.", "The structure's stability wasn't tested in HSE06.", "The remaining notes are on the crystal's structure and ground state.", "In our tests on oxides of divalent Mn or Ni, the gap in r²SCAN with a U was mostly too narrow, by up to 1.8 eV.", "r²SCAN+U can choose the wrong magnetic order, or give one to a crystal that really has none."], "structure": {"cell": {"a": 5.868, "c": 20.981}, "sites": [["Ba", "3a", 0, 0, 0], ["Ni", "9d", 0.5, 0, 0.5], ["V", "6c", 0, 0, 0.4153], ["O", "6c", 0, 0, 0.2123], ["O", "6c", 0, 0, 0.336], ["O", "18h", 0.1632, 0.8368, 0.5593], ["H", "6c", 0, 0, 0.2592]], "relaxed_in": "r²SCAN+U (U = 2.4 eV on Ni and 1 eV on V)", "starting_structure": "a calculated one from the Materials Project"}, "values": {"electronic_permittivity": 3.81, "refractive_index": 1.95, "principal_refractive_indices": [1.951, 1.951, 1.955], "birefringence": 0.004, "reflectance_below_the_gap": 0.104, "electronic_polarisability_Å3_per_formula_unit": 24.1, "electronic_permittivity_tensor": [[3.81, 0, 0], [0, 3.81, 0], [0, 0, 3.82]], "born_charges_e": [{"site": "Ba", "mean": 2.83, "tensor": [[2.76, 0, 0], [0, 2.76, 0], [0, 0, 2.97]]}, {"site": "Ni", "mean": 2.18, "tensor": [[2.77, 0, 0], [0, 1.82, 0.47], [0, -0.07, 1.96]]}, {"site": "V", "mean": 3.89, "tensor": [[3.92, 0, 0], [0, 3.92, 0], [0, 0, 3.83]]}, {"site": "O1", "mean": -1.61, "tensor": [[-1.42, 0, 0], [0, -1.42, 0], [0, 0, -1.98]]}, {"site": "O2", "mean": -1.82, "tensor": [[-0.85, 0, 0], [0, -0.85, 0], [0, 0, -3.75]]}, {"site": "O3", "mean": -1.99, "tensor": [[-2.82, 0.98, 0.71], [0.98, -1.69, -0.41], [0.64, -0.37, -1.46]]}, {"site": "H", "mean": 0.8, "tensor": [[0.28, 0, 0], [0, 0.28, 0], [0, 0, 1.85]]}]}, "ground_state": {"method": "r²SCAN+U", "program": "dft", "energy_above_hull_meV_per_atom": 0, "magnetic_order": "antiferromagnetic"}, "notes_on_the_results": {"notes": ["The remaining notes are on the crystal's structure and ground state.", "The crystal's relaxation began in space group C2/m with 18 atoms in the primitive cell, and ended within 0.03 Å of the higher symmetry of space group R-3m."]}, "run_times": {"this_property": ["HSE06 single point (36 atoms, 12 k-points, spin-polarised): 65 s on 16 vCPUs (AMD EPYC).", "HSE06 DFPT permittivity and Born charges with their ground state (36 atoms, 12 k-points, further k-points of its own for the field's response, spin-polarised): 7.1 min on 32 vCPUs (AMD EPYC).", "Together these used 4.1 vCPU-hours."]}}